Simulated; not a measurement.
{"material": "amorphous SiO₂/largely crystalline HfO₂ with an oxide layer of 50% Ga and 50% In, at 10.9×10¹⁴ cations/cm²", "family": "thinner and thicker dipole layers between amorphous silica and largely crystalline hafnia", "design": {"dopant": "In", "codopant": "Ga", "share": 50, "cations": 12}, "added_cations_1e14_per_cm2": {"Ga": 5.44, "In": 5.44}, "method": "Learned potentials made this structure. NEP89 quenched the two films, and PET-MAD relaxed them, and then, with every mass set to 25 u, melted the middle of the stack at 5000 K, held it at 3200 K for 4.5 ps, cooled it to 1400 K in 9 ps and then to 100 K, and relaxed it. r²SCAN at 500 eV (PAW, Γ point, dipole correction) then relaxed it for up to 12 steps, towards 0.12 eV/Å. Atoms tagged 0 stayed where the potentials put them, and those tagged 2 moved as one body. The undoped stacks' and crystalline oxides' values were calculated beforehand in the DFT code, with the same PAW files. A threshold shift is the vacuum step of a blank, which is the same stack with a layer of HfO₂, less this stack's. The blank's layer has as many cations as this one. What HSE06 adds to the blank is taken from a blank with eight. No cell was tested for whether bonds still join the silica to the hafnia.", "check_against_measurements": "At this dose the method failed its check. With La, Al and Y, mean shifts from the blank were 0.37 V off, where predicting no shift gives 0.29, though the three came out in the measured order. From the stack with no layer, which wasn't the check's zero, they were 0.20 V off. The measured values were interpolated or scaled from other doses, and the other elements and quantities are unchecked at this one. No measured shift was compared for Ga. No measured shift was compared for In.", "limits": "There is no silicon channel, gate metal or fixed charge, and the layer was put at the interface by hand. The potentials have no explicit long-range electrostatics. PET-MAD's energies favour large dipoles more than r²SCAN's do, so it probably exaggerates differences between layers. The slab's free faces can set its gap. The melt's height is fixed by an assumed volume for each oxide, which the added thickness mostly repeats.", "note": "This is one small glass. Its step scatters from glass to glass by 0.6 to 1.2 V, depending on the layer, so only the mean of many is a prediction. A state's shares are as the DFT code divides it among the atoms, and another division would give other shares.", "zero_of_the_shifts": "The blank only adds HfO₂ to HfO₂, which should shift nothing, yet its vacuum step lies 0.41 ± 0.05 V from that of the stack with no layer, for an unknown cause. So the zero of these shifts is unsure by about that much, and those from the blank were mostly more negative than the measured ones. This layer's mean shift is negative from the blank and positive from the stack with no layer, so the calculation doesn't show which way it moves a threshold.", "threshold_shift_of_all_cells_V": {"mean": -0.045, "standard_error": 0.074, "cells": 126, "mean_from_the_stack_with_no_layer": 0.359}, "r2SCAN": {"vacuum_step_hafnia_less_silica_eV": -2.372, "slab_gap_eV": 3.146, "highest_filled_state_shares": {"O": 0.95, "Si": 0.02, "Hf": 0.0, "In": 0.01, "Ga": 0.01}, "lowest_empty_state_shares": {"O": 0.57, "Si": 0.02, "Hf": 0.05, "In": 0.25, "Ga": 0.1}, "threshold_shift_V": 0.482, "largest_force_left_eV_per_angstrom": 0.099, "dopants": {"Ga": {"effective_coordination_number": 4.21, "oxygen_bond_angstrom": 1.889, "share_of_its_oxygens_on_Si": 0.32, "share_of_its_oxygens_on_Hf": 0.45}, "In": {"effective_coordination_number": 4.57, "oxygen_bond_angstrom": 2.117, "share_of_its_oxygens_on_Si": 0.3, "share_of_its_oxygens_on_Hf": 0.52}}, "Si_O_Si_bridges": 42, "oxygens_on_one_Si": 12, "O_O_bonds": 0}, "structure_from_the_learned_potentials": {"cell_angstrom": [10.5, 10.5, 30.0], "elements": "O Si O O O O O O Si Si O O O Si O O O Si O O Si O O O Si Si O Si Si Si Si O O O O O O Si Si O Si O Si O O O O O Si Si O O O Si O O O Si O O Si O Si O O Si Si O O O O O Hf O O O Hf O O O O O O O O O Hf O Hf O O O O O O O Hf O O O O O Hf O Hf O O O Hf O Hf Hf Hf O O O Hf O Hf Hf O O O Hf Hf O Hf O Hf O O Hf O O O Hf O Hf Hf Hf O Hf O O O In Ga O Ga Ga Ga O O O Ga O O In O In Ga O In O In O O O O O O O In O", "tags": "110000110001111101010001101100011000100010010101110001001001010101101000212111222211222212122122111221111212222212121111211221222122111112122111111111111111111111111111111111", "positions_angstrom": [[1.011, 5.2, 11.439], [0.824, 1.086, 9.382], [7.84, 9.416, 5.737], [8.157, 5.403, 7.527], [1.144, 0.239, 5.984], [3.814, 4.537, 5.725], [6.752, 9.258, 10.574], [6.4, 1.008, 9.86], [5.002, 1.686, 6.26], [2.759, 5.348, 6.687], [5.724, 2.92, 5.514], [3.541, 0.264, 12.13], [4.254, 9.85, 9.745], [3.06, 9.836, 10.881], [9.364, 3.831, 12.244], [6.113, 4.595, 12.237], [7.448, 3.324, 9.035], [9.856, 5.106, 11.383], [1.737, 1.59, 8.106], [2.752, 8.316, 11.351], [8.158, 5.497, 5.899], [0.932, 2.723, 5.786], [3.029, 6.828, 6.106], [9.311, 5.032, 9.857], [9.639, 8.173, 11.858], [9.995, 9.21, 8.79], [9.872, 8.598, 10.302], [2.075, 4.497, 12.412], [6.322, 9.556, 6.303], [4.019, 7.942, 6.722], [8.679, 4.283, 8.577], [5.195, 5.735, 10.108], [9.472, 6.573, 11.988], [1.177, 5.092, 6.586], [6.14, 9.698, 7.921], [0.122, 8.522, 5.741], [1.469, 3.106, 12.977], [4.744, 5.787, 8.584], [5.435, 4.437, 5.968], [9.903, 0.354, 8.839], [6.298, 4.622, 13.866], [5.652, 0.36, 5.643], [0.051, 3.935, 6.364], [7.004, 3.288, 14.362], [9.838, 3.474, 7.759], [5.096, 3.182, 10.139], [8.956, 8.503, 7.777], [1.738, 0.036, 10.229], [3.336, 5.012, 15.06], [6.121, 2.417, 9.164], [4.578, 7.365, 8.158], [5.369, 8.294, 5.89], [9.338, 4.465, 5.41], [7.429, 10.057, 11.833], [8.583, 6.984, 5.499], [2.973, 9.179, 6.631], [0.388, 2.241, 10.405], [1.333, 9.26, 6.588], [5.412, 1.902, 7.805], [3.506, 4.397, 11.718], [9.041, 8.372, 6.155], [3.862, 8.654, 14.162], [1.845, 1.586, 6.486], [8.334, 8.875, 12.493], [5.596, 4.886, 7.53], [4.991, 4.462, 11.104], [5.828, 10.037, 9.47], [3.397, 1.702, 6.077], [0.301, 8.728, 12.924], [3.217, 5.222, 8.27], [0.969, 8.95, 8.145], [6.674, 5.241, 5.27], [6.469, 7.753, 24.304], [1.638, 4.43, 18.997], [10.425, 6.014, 24.677], [1.484, 6.21, 20.711], [7.884, 9.408, 19.618], [1.209, 2.535, 20.718], [2.367, 9.51, 24.725], [5.172, 9.502, 24.674], [2.686, 4.255, 22.901], [10.466, 4.266, 22.714], [3.971, 7.243, 19.032], [9.841, 9.771, 16.113], [2.368, 6.004, 24.718], [7.942, 0.756, 22.913], [6.468, 0.753, 24.301], [7.614, 9.506, 24.73], [8.138, 6.141, 18.731], [10.472, 0.757, 22.717], [3.522, 6.247, 16.098], [10.418, 2.517, 24.668], [2.691, 0.755, 22.909], [6.403, 10.394, 18.589], [5.222, 7.747, 22.716], [7.944, 7.76, 22.92], [9.113, 1.104, 16.961], [6.479, 6.06, 17.387], [9.112, 0.61, 19.048], [5.215, 4.252, 22.708], [2.362, 2.509, 24.719], [4.138, 4.256, 19.079], [5.25, 0.693, 20.461], [9.279, 9.51, 21.103], [4.779, 7.262, 17.163], [10.474, 7.771, 22.725], [8.964, 6.674, 16.774], [7.938, 4.261, 22.908], [3.806, 6.004, 23.191], [7.609, 2.506, 24.719], [9.056, 6.01, 23.204], [1.218, 4.258, 24.297], [0.257, 4.429, 20.542], [5.221, 0.749, 22.713], [3.905, 0.872, 18.968], [5.171, 5.998, 24.669], [5.207, 7.823, 20.661], [9.275, 2.534, 21.015], [0.194, 7.807, 20.543], [2.584, 9.667, 19.085], [5.167, 2.505, 24.666], [1.301, 9.559, 20.746], [10.41, 2.342, 16.405], [1.224, 7.76, 24.307], [1.218, 0.759, 24.302], [4.337, 5.946, 21.104], [3.807, 9.506, 23.196], [7.614, 6.003, 24.728], [9.051, 2.51, 23.194], [6.473, 2.282, 20.424], [10.424, 9.518, 24.688], [3.802, 2.506, 23.19], [4.056, 2.428, 21.095], [7.659, 0.665, 15.613], [3.937, 9.43, 20.8], [8.073, 2.972, 19.415], [6.466, 9.576, 21.02], [6.464, 4.254, 24.296], [0.142, 0.807, 20.528], [9.06, 9.51, 23.208], [2.692, 7.758, 22.912], [5.31, 4.044, 20.636], [6.998, 4.722, 19.778], [9.382, 6.124, 20.996], [1.356, 0.718, 18.791], [5.961, 10.443, 16.548], [10.278, 2.218, 12.096], [7.772, 2.436, 17.622], [4.606, 10.246, 13.475], [2.924, 5.694, 19.564], [3.001, 9.6, 15.57], [7.069, 5.977, 14.312], [1.806, 0.352, 14.914], [2.374, 5.582, 13.717], [7.366, 6.803, 15.85], [8.325, 0.933, 11.802], [6.352, 10.488, 13.003], [2.226, 7.755, 13.238], [1.439, 8.319, 15.281], [0.102, 7.995, 16.911], [0.241, 9.947, 14.449], [6.244, 8.324, 16.2], [7.821, 1.593, 13.755], [3.674, 9.112, 17.246], [2.667, 2.578, 19.184], [9.41, 4.496, 18.982], [1.295, 8.105, 18.609], [10.084, 1.232, 13.722], [6.817, 7.549, 19.542], [2.582, 3.781, 15.701], [4.483, 0.42, 15.236], [4.771, 4.666, 14.449], [1.315, 2.37, 14.956], [9.25, 7.938, 18.996]]}, "structure_after_r2SCAN": {"cell_angstrom": [10.5, 10.5, 30.0], "elements": "O Si O O O O O O Si Si O O O Si O O O Si O O Si O O O Si Si O Si Si Si Si O O O O O O Si Si O Si O Si O O O O O Si Si O O O Si O O O Si O O Si O Si O O Si Si O O O O O Hf O O O Hf O O O O O O O O O Hf O Hf O O O O O O O Hf O O O O O Hf O Hf O O O Hf O Hf Hf Hf O O O Hf O Hf Hf O O O Hf Hf O Hf O Hf O O Hf O O O Hf O Hf Hf Hf O Hf O O O In Ga O Ga Ga Ga O O O Ga O O In O In Ga O In O In O O O O O O O In O", "tags": "110000110001111101010001101100011000100010010101110001001001010101101000212111222211222212122122111221111212222212121111211221222122111112122111111111111111111111111111111111", "positions_angstrom": [[0.998, 5.228, 11.442], [0.821, 1.086, 9.36], [7.84, 9.416, 5.737], [8.157, 5.403, 7.527], [1.144, 0.239, 5.984], [3.814, 4.537, 5.725], [6.759, 9.233, 10.53], [6.4, 1.0, 9.862], [5.002, 1.686, 6.26], [2.759, 5.348, 6.687], [5.724, 2.92, 5.514], [3.491, 0.249, 12.079], [4.245, 9.856, 9.715], [3.035, 9.817, 10.827], [9.38, 3.817, 12.229], [6.131, 4.478, 12.168], [7.448, 3.324, 9.035], [9.845, 5.108, 11.378], [1.737, 1.59, 8.106], [2.752, 8.287, 11.282], [8.158, 5.497, 5.899], [0.932, 2.723, 5.786], [3.029, 6.828, 6.106], [9.306, 5.034, 9.857], [9.615, 8.162, 11.83], [9.995, 9.21, 8.79], [9.844, 8.576, 10.281], [2.086, 4.49, 12.36], [6.322, 9.556, 6.303], [4.019, 7.942, 6.722], [8.679, 4.283, 8.577], [5.22, 5.731, 10.1], [9.438, 6.565, 11.989], [1.177, 5.092, 6.586], [6.14, 9.698, 7.921], [0.122, 8.522, 5.741], [1.506, 3.081, 12.894], [4.744, 5.787, 8.584], [5.435, 4.437, 5.968], [9.903, 0.354, 8.839], [6.329, 4.629, 13.782], [5.652, 0.36, 5.643], [0.051, 3.935, 6.364], [7.127, 3.37, 14.34], [9.838, 3.474, 7.759], [5.062, 3.159, 10.092], [8.956, 8.503, 7.777], [1.702, 0.017, 10.213], [3.379, 4.951, 14.997], [6.126, 2.407, 9.151], [4.578, 7.365, 8.158], [5.369, 8.294, 5.89], [9.338, 4.465, 5.41], [7.454, 10.061, 11.757], [8.583, 6.984, 5.499], [2.973, 9.179, 6.631], [0.414, 2.274, 10.355], [1.333, 9.26, 6.588], [5.412, 1.902, 7.805], [3.504, 4.421, 11.652], [9.041, 8.372, 6.155], [3.921, 8.62, 14.054], [1.845, 1.586, 6.486], [8.325, 8.884, 12.476], [5.596, 4.886, 7.53], [4.992, 4.437, 11.051], [5.82, 10.033, 9.456], [3.397, 1.702, 6.077], [0.308, 8.724, 12.838], [3.217, 5.222, 8.27], [0.969, 8.95, 8.145], [6.674, 5.241, 5.27], [6.487, 7.829, 24.038], [1.627, 4.541, 18.716], [10.443, 6.09, 24.412], [1.493, 6.273, 20.472], [7.886, 9.469, 19.391], [1.232, 2.615, 20.402], [2.385, 9.586, 24.459], [5.19, 9.578, 24.408], [2.704, 4.331, 22.635], [10.484, 4.342, 22.449], [3.997, 7.305, 18.801], [9.874, 9.8, 15.962], [2.386, 6.08, 24.453], [7.96, 0.832, 22.648], [6.486, 0.829, 24.035], [7.632, 9.582, 24.465], [8.14, 6.194, 18.49], [10.49, 0.833, 22.452], [3.539, 6.218, 15.993], [10.436, 2.593, 24.403], [2.71, 0.831, 22.644], [6.39, 10.464, 18.389], [5.24, 7.823, 22.45], [7.962, 7.836, 22.654], [9.14, 1.144, 16.748], [6.484, 6.113, 17.158], [9.108, 0.684, 18.821], [5.233, 4.328, 22.442], [2.38, 2.585, 24.454], [4.135, 4.334, 18.809], [5.256, 0.774, 20.192], [9.294, 9.577, 20.847], [4.807, 7.321, 16.941], [10.492, 7.847, 22.459], [8.97, 6.705, 16.546], [7.956, 4.337, 22.642], [3.824, 6.08, 22.925], [7.627, 2.582, 24.454], [9.074, 6.086, 22.938], [1.236, 4.334, 24.032], [0.261, 4.494, 20.269], [5.239, 0.825, 22.447], [3.897, 0.965, 18.701], [5.189, 6.074, 24.404], [5.222, 7.898, 20.409], [9.299, 2.615, 20.757], [0.21, 7.88, 20.292], [2.593, 9.74, 18.852], [5.185, 2.581, 24.401], [1.315, 9.641, 20.511], [10.472, 2.396, 16.31], [1.242, 7.836, 24.042], [1.236, 0.835, 24.037], [4.338, 6.016, 20.851], [3.825, 9.582, 22.931], [7.632, 6.079, 24.463], [9.07, 2.586, 22.929], [6.472, 2.356, 20.157], [10.442, 9.594, 24.423], [3.82, 2.582, 22.924], [4.063, 2.502, 20.83], [7.694, 0.678, 15.41], [3.954, 9.508, 20.532], [8.075, 3.031, 19.159], [6.477, 9.646, 20.791], [6.482, 4.33, 24.03], [0.16, 0.884, 20.264], [9.078, 9.586, 22.943], [2.71, 7.834, 22.647], [5.302, 4.11, 20.368], [6.996, 4.779, 19.524], [9.386, 6.198, 20.732], [1.348, 0.764, 18.524], [5.977, 10.532, 16.349], [10.304, 2.216, 12.028], [7.774, 2.475, 17.377], [4.631, 10.23, 13.35], [2.929, 5.773, 19.299], [3.015, 9.606, 15.402], [7.013, 6.057, 14.118], [1.814, 0.339, 14.758], [2.395, 5.521, 13.688], [7.377, 6.893, 15.633], [8.384, 0.914, 11.696], [6.358, 10.559, 12.88], [2.249, 7.715, 13.162], [1.485, 8.295, 15.148], [0.112, 7.997, 16.719], [0.236, 9.974, 14.29], [6.282, 8.412, 16.018], [7.815, 1.668, 13.592], [3.698, 9.163, 17.07], [2.654, 2.675, 18.809], [9.415, 4.555, 18.721], [1.319, 8.157, 18.409], [10.092, 1.252, 13.644], [6.831, 7.617, 19.306], [2.672, 3.7, 15.669], [4.471, 0.469, 15.069], [4.807, 4.614, 14.375], [1.366, 2.351, 14.857], [9.262, 8.003, 18.743]]}, "run_times": ["melt and quench of 2 cells with the learned potential PET-MAD, 64 runs (174 atoms): 2,272 to 5,808 s each on 4 vCPUs (AMD EPYC, Intel Xeon).", "r²SCAN relaxation, 127 runs (174 atoms): 98 to 1,355 s each on 16 vCPUs (AMD EPYC, Intel Xeon).", "HSE06 single point, 4 runs (174 atoms): 565 to 763 s each on 16 vCPUs (AMD EPYC)."]}